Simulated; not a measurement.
{"formula": "CaNbRu2", "space_group": "P4/mmm", "property": "Mössbauer parameters", "of": {"nucleus": "99Ru"}, "method": {"name": "r²SCAN", "program": "dft", "known_error": "In our tests its isomer shifts missed 11 measured ones by 0.06 mm/s on average, of a range of 1.9."}, "notes": ["The parameters are for atoms at rest. Velocities are for the γ ray of 89.4 keV. The coupling is eQVzz, for the excited level's tabulated quadrupole moment Q of +231 mb (Stone, IAEA, INDC(NDS)-0833, 2021).", "The isomer shift is against Ru metal, from the density at the nucleus by a straight line that is fitted to the measured shifts of 11 sites. Four of those are complex ions, which we calculated in salts of our own choice. We haven't compared this nucleus's calculated couplings with measured ones."], "structure": {"cell": {"a": 3.192, "c": 6.914}, "sites": [["Ca", "1a", 0, 0, 0], ["Nb", "1b", 0, 0, 0.5], ["Ru", "2h", 0.5, 0.5, 0.2908]], "relaxed_in": "r²SCAN", "starting_structure": "a calculated one from the Alexandria database"}, "values": {"sites": {"Ru": {"isomer_shift_mm_per_s": -0.09, "quadrupole_coupling_mm_per_s": 0.15, "Vzz_1e21_V_per_m2": 1.93, "asymmetry": 0, "Vzz_axis": "along c (towards a neighbouring Ru)"}}}, "ground_state": {"method": "r²SCAN", "program": "dft", "energy_above_hull_meV_per_atom": 56, "magnetic_order": "none"}, "notes_on_the_results": {"notes": ["By Löwdin's projections, Ru's d orbitals hold 7.45 electrons, and dxy + dx²−y² − (dxz + dyz)/2 − dz² is −0.04, with z along the axis of Vzz. These counts move charge from anions to cations, so they compare only between sites with like neighbours, and to about 0.03 electron. A positive imbalance makes Vzz more positive, but uneven p orbitals, which aren't counted, often outweigh it."]}, "run_times": {"this_property": ["r²SCAN single point with electric field gradients (4 atoms, 13,750 k-points): 14 s on 16 vCPUs (AMD EPYC).", "r²SCAN single point with electric field gradients (4 atoms, 5,408 k-points): 21 s on 4 vCPUs (AMD EPYC).", "r²SCAN single point (4 atoms, 3,072 k-points): 19 s on 4 vCPUs (AMD EPYC).", "Together these used 6.4 vCPU-minutes."]}}